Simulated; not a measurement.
{"formula": "Na2CeCl6", "space_group": "R-3", "property": "band gap", "method": {"name": "HSE06, without phonons or spin–orbit coupling, but for the values that name the coupling", "program": "dft", "known_error": "In our three tests on gaps that end in an empty f level, HSE06 without spin–orbit coupling lay 0 to 1.1 eV above the measured optical gap."}, "values": {"band_gap_eV": 3.3, "gap_type": "direct", "valence_top_at": "Γ", "conduction_bottom_at": "Γ", "least_direct_gap_eV": 3.3, "band_gap_with_spin_orbit_eV": 3.22}, "structure": {"cell": {"a": 6.984, "c": 17.393}, "sites": [["Na", "6c", 0, 0, 0.3304], ["Ce", "3a", 0, 0, 0], ["Cl", "18f", 0.0059, 0.3188, 0.0826]], "relaxed_in": "r²SCAN+rVV10", "starting_structure": "a calculated one, made by putting other elements into a structure from the Materials Project or the Crystallography Open Database and relaxing it with the learned potential PET-OMat"}, "ground_state": {"method": "r²SCAN+rVV10", "program": "dft", "energy_above_hull_meV_per_atom": 13, "band_gap_eV": 1.94, "magnetic_order": "none"}, "notes_on_the_results": {"notes": ["The gap with spin–orbit coupling is HSE06's, less the 0.08 eV that the coupling takes from the gap in r²SCAN on this structure.", "The remaining notes are on the crystal's structure and ground state.", "Another structure of this formula, one from Alexandria in space group P4_2/mnm, lies 7 meV per atom below the crystal."]}, "run_times": {"this_property": ["HSE06 single point with band energies (9 atoms, 50 k-points, bands at 3 k-points): 62 s on 16 vCPUs (Intel Xeon).", "r²SCAN single point, 2 runs (9 atoms): 8 s (50 k-points) and 11 s (162 k-points) on 4 vCPUs (Intel Xeon).", "r²SCAN single point with band energies, 3 runs (9 atoms, 50 k-points): from 9 s (bands at 20 k-points) to 12 s (bands at 40 k-points) on 4 vCPUs (Intel Xeon), summing to 30 s.", "r²SCAN+SOC single point with band energies (9 atoms, 50 k-points, with a search for the band edges over many further k-points): 17 s on 16 vCPUs (Intel Xeon).", "Together these used 24 vCPU-minutes.", "Of these, the runs added for a study of the band edges with spin–orbit coupling (methods run: r²SCAN, r²SCAN+SOC) used 7.8 vCPU-minutes.", "A calculation may also rest on runs that weren't added for it."]}}